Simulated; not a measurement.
{"formula": "ThNiPH", "space_group": "P4/nmm", "property": "relaxed structure and formation energy", "method": {"name": "r²SCAN", "program": "our DFT code", "known_error": "On compounds other than oxides and halides in our tests, it missed measured formation enthalpies by 0.06 eV per atom and volumes by 1.6% on average. Its competing phases and elements may have used any of our builds. Put on one zero, their energies agreed within 0.13 meV per atom in nine of ten, but about one magnetic run in fifty ended in another state."}, "notes": ["A learned potential took the relaxation's first steps, and DFT finished it. No distortion of lower symmetry was looked for, except any that an order of spins or orbitals brings, so the crystal may be unstable against one.", "The values with spin–orbit coupling rest on a further run, with no atom moved. All the others leave it out. In our tests on ThN and ThTe, the coupling raised the formation energy by 0.01 eV per atom in our DFT code, but by 0.06 and 0.03 in VASP.", "The hull is built from a list of measured and predicted phases of these elements, in the same method. Most of those were relaxed by a learned potential and then loosely by DFT, which in a few left the potential's cell as it was.", "In our tests the cohesive energies of 22 transition metals missed by 0.4 eV per atom on average, and a compound carries its elements' errors in proportion.", "In our tests the cohesive energies of Th to Cm missed by up to 1 eV per atom.", "The formation energy leaves out zero-point energy, which matters with so much hydrogen.", "Our list of phases has no other structure of this formula, so none was compared.", "Thorium has no stable isotope, so this crystal is radioactive."], "caution": "Some of these results are doubtful; see the notes after them.", "values": {"formation_energy_eV_per_atom": -1.022, "energy_above_hull_meV_per_atom": 0, "cohesive_energy_eV_per_atom": 5.1, "band_gap_eV": 0.0, "states_at_fermi_level_per_eV_per_atom": 0.09, "unenhanced_sommerfeld_coefficient_mJ_per_K2_per_mol_of_atoms": 0.22, "density_g_per_cm3": 9.28, "volume_Å3_per_atom": 14.43, "magnetic_order": "none", "formation_energy_with_spin_orbit_eV_per_atom": -1.02, "band_gap_with_spin_orbit_eV": 0.0, "states_at_fermi_level_with_spin_orbit_per_eV_per_atom": 0.09, "dimensions_of_bonding": 3, "is_polar": false, "nearest_neighbours_Å": {"Ni–P": 2.33, "Th–H": 2.44}, "neighbours": {"Th": "4 H at 2.44 Å, 4 P at 2.99 Å, 4 Ni at 3.00 Å and 8 Th (4 at 3.96 and 4 at 3.98 Å) [1 more P at 3.48 Å]", "Ni": "4 P at 2.33 Å, 4 Ni at 2.80 Å and 4 Th at 3.00 Å [NiP₄ tetrahedron, angles 106 to 117°]", "P": "4 Ni at 2.33 Å and 4 Th at 2.99 Å", "H": "4 Th at 2.44 Å"}, "lowest_mixture_of_other_formulas": [{"formula": "ThNiP", "space_group": "P6_3/mmc", "share_of_atoms": 0.375, "formation_energy_eV_per_atom": -1.302, "structure_is_by_analogy": true}, {"formula": "ThNi2H6", "space_group": "P6/mmm", "share_of_atoms": 0.281, "formation_energy_eV_per_atom": -0.4, "structure_is_from": "Alexandria"}, {"formula": "ThPH", "space_group": "P-6m2", "share_of_atoms": 0.188, "formation_energy_eV_per_atom": -1.285, "structure_is_from": "OQMD"}, {"formula": "ThNi2P2", "space_group": "Pnma", "share_of_atoms": 0.156, "formation_energy_eV_per_atom": -1.119, "structure_is_from": "the Materials Project"}], "energy_above_that_mixture_meV_per_atom": -5}, "structure": {"origin_choice": 2, "cell": {"a": 3.964, "c": 7.347}, "sites": [["Th", "2c", 0.25, 0.25, 0.3074], ["Ni", "2a", 0.75, 0.25, 0], ["P", "2c", 0.25, 0.25, 0.8331], ["H", "2b", 0.75, 0.25, 0.5]], "relaxed_in": "r²SCAN", "before_relaxation": {"source": "a calculated one from the Alexandria database", "space_group": "P4/nmm", "origin_choice": 2, "cell": {"a": 4.001, "c": 7.177}, "sites": [["Th", "2c", 0.25, 0.25, 0.3124], ["Ni", "2a", 0.75, 0.25, 0], ["P", "2c", 0.25, 0.25, 0.8261], ["H", "2b", 0.75, 0.25, 0.5]]}}, "notes_on_the_results": {"notes": ["The states at the Fermi level are averaged over about 0.1 eV. Its bands overlap so little that this average may be what gives it most of them, so they and the Sommerfeld coefficient are only rough.", "Through its 4 P and 4 H, Th shares faces with 4 Th, edges with 4 Th and 4 Ni, and corners with 4 Th and 8 Ni. Through its 4 P, Ni shares edges with 4 Th and 4 Ni, and corners with 8 Th and 4 Ni (Ni–P–Ni 117°).", "The formation energy is relative to fcc Th, ferromagnetic fcc Ni, black P (measured enthalpies usually start from red P or else from white P, which lies higher) and H₂ molecules.", "No lower state came from starting with parallel spins.", "It has no gap, as the valence and conduction bands overlap, by at least 0.14 eV.", "With spin–orbit coupling it has no gap, as the valence and conduction bands overlap by at least 0.09 eV. Without it there is none, as they overlap by at least 0.14 eV. The two overlaps come from different k-points, so a change in them needn't all be the coupling's.", "Its bands, in r²SCAN, touch or overlap only slightly, and that functional can close a real gap."]}, "run_times": {"relaxation_and_ground_state": ["The learned potential PET-OMat, first guess at the structure, which DFT may not use (8 atoms): 10 s on 4 vCPUs (AMD EPYC).", "Our DFT code, r²SCAN single point, 5 runs (8 atoms): from 7 s (294 k-points, light settings) to 16 s (294 k-points, spin-polarised, light settings) on 4 vCPUs (Intel Xeon), summing to 55 s.", "Our DFT code, r²SCAN relaxation (8 atoms, 384 k-points, 6 steps): 13 s on 4 vCPUs (Intel Xeon).", "Our DFT code, r²SCAN single point with band energies, 3 runs (8 atoms, 384 k-points): from 10 s (bands at 10 k-points) to 24 s (bands at 175 k-points) on 4 vCPUs (Intel Xeon), summing to 48 s.", "Our DFT code, r²SCAN single point with band energies (8 atoms, 384 k-points, bands at 568 k-points): 10 s on 16 vCPUs (Intel Xeon).", "Our DFT code, r²SCAN single point with density of states (8 atoms, 216 k-points, 1,728-point k-mesh for the density of states): 12 s on 4 vCPUs (Intel Xeon).", "Our DFT code, r²SCAN+SOC single point with density of states (8 atoms, 216 k-points, 1,728-point k-mesh for the density of states): 16 s on 16 vCPUs (Intel Xeon).", "Our DFT code, r²SCAN+SOC single point with band energies (8 atoms, 216 k-points, bands at 12 k-points): 5 s on 16 vCPUs (AMD EPYC).", "Together these used 17 vCPU-minutes."]}}